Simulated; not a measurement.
{"formula": "CoNi2", "space_group": "Immm", "property": "plasma frequency and Fermi velocity", "method": {"name": "r²SCAN", "program": "The DFT code and BoltzTraP2 26.3.1", "known_error": "In our tests on 28 metals, its plasma frequencies missed the measured ones by 13% in the median and were mostly too high, most of all in the magnets Fe and FeSn, at 1.7 and 2.6 times the measured."}, "notes": ["BoltzTraP2 interpolated the bands from 980 irreducible k-points. The sums over the Fermi surface are at 300 K, without spin–orbit coupling. The plasma frequency is Drude's, unscreened. All electrons are taken to have one mean free path λ, which isn't calculated. Correlations that make electrons heavier are left out.", "These are the figures of the magnetic order that is given, and can change much with that order.", "The remaining notes are on the crystal's structure and ground state.", "r²SCAN puts the magnetic metals Cr, Fe and Co too low in energy beside many of their compounds, so one that has been made can seem unstable, most of all where that element is among its competing phases.", "r²SCAN can give a metal moments that are too large, or that the real one lacks, and can choose the wrong order."], "structure": {"cell": {"a": 2.444, "b": 3.525, "c": 7.354}, "sites": [["Co", "2a", 0, 0, 0], ["Ni", "4i", 0, 0, 0.334]], "relaxed_in": "r²SCAN", "starting_structure": "a calculated one from the Alexandria database"}, "values": {"plasma_frequency_eV": 6.82, "rms_fermi_velocity_1e5_m_per_s": 5.02, "resistivity_times_mean_free_path_1e-16_ohm_m2": 6.84, "lowest_plasma_frequency_eV": 6.41, "highest_plasma_frequency_eV": 7.52, "resistivity_times_mean_free_path_along_best_axis_1e-16_ohm_m2": 4.89, "resistivity_times_mean_free_path_along_worst_axis_1e-16_ohm_m2": 9.26, "spin_polarisation_of_current_percent": 52}, "ground_state": {"method": "r²SCAN", "program": "dft", "energy_above_hull_meV_per_atom": 6, "magnetic_order": "ferromagnetic"}, "notes_on_the_results": {"notes": ["The plasma frequency is 7.52 eV along a, 6.46 along b and 6.41 along c, with a root mean square of 6.82.", "The resistivity times λ is 4.89 × 10⁻¹⁶ Ω m² along a, 7.91 along b and 9.26 along c, with a harmonic mean of 6.84.", "The mean plasma frequency is 5.95 eV for the majority spin and 3.32 eV for the minority spin, which add in squares. In these sums the two spins have 0.14 and 0.61 states per eV and atom, with root-mean-square velocities of 10.2 and 2.71 × 10⁵ m/s. With one relaxation time, the current's spin polarisation is 52%, in favour of the majority spin."]}, "run_times": {"this_property": ["r²SCAN single point with band energies, 3 runs (3 atoms, 6,561 k-points, spin-polarised): from 10 s (bands at 320 k-points) to 17 s (bands at 980 k-points) on 16 vCPUs (AMD EPYC), summing to 44 s.", "BoltzTraP2, band interpolation and Boltzmann transport, 2 runs (3 atoms, 10 bands): 17 s (408 irreducible k-points) and 26 s (980 irreducible k-points) on 4 vCPUs (AMD EPYC).", "Together these used 15 vCPU-minutes."]}}